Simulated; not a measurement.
{"formula": "Sr2ScGaO5", "space_group": "Ima2", "property": "point defect", "of": {"defect": "Ga on Sc's site"}, "method": {"name": "HSE06 supercell at one k-point, with the atoms held where r²SCAN left them after a search in PBEsol, and corrected for its size", "program": "VASP 6.6.1, with our DFT code for the band gap and the permittivities, and pydefect 0.10.1 for the correction", "known_error": "This sort of defect wasn't checked systematically, but donors' levels deeper than 0.1 eV were 0.3 eV from measured ones on average, and anion vacancies' 0.5 eV; it binds localised holes less deeply than our study in r²SCAN, by up to 2 eV in the widest gaps."}, "notes": ["Charges from +2 to −2 were calculated, in a supercell of 90 atoms whose images lie 11.8 Å apart. There, at one mean-value k-point, away from Γ, VASP relaxed 16 defect structures with PBEsol, and then, with r²SCAN, the best at each charge that the defect held. A relaxation stops, often at its first step in the second functional, once it is predicted to gain under 4 meV more in the first or 8 meV in the second, and that gain is counted. One that runs out of steps may have up to 50 meV left. The size correction (after Kumagai and Oba) uses a static permittivity of 12 to 21 by axis.", "An electron that might trap itself beside it wasn't sought.", "The remaining notes are on the crystal's structure and ground state.", "The gap in r²SCAN is typically 20 to 30% too narrow, by our tests."], "caution": "Some of these results are doubtful; see the notes after them.", "values": {"stable_charges": null, "transition_levels": null}, "structure": {"cell": {"a": 15.112, "b": 5.925, "c": 5.697}, "sites": [["Sr", "8c", 0.1116, 0.0205, 0], ["Sc", "4a", 0, 0, 0.4937], ["Ga", "4b", 0.25, 0.5722, 0.0238], ["O", "4b", 0.25, 0.6592, 0.3447], ["O", "8c", 0.012, 0.7465, 0.2459], ["O", "8c", 0.1441, 0.0663, 0.4721]], "relaxed_in": "r²SCAN", "starting_structure": "a calculated one from the Materials Project"}, "ground_state": {"method": "r²SCAN", "program": "our DFT code", "energy_above_hull_meV_per_atom": 0, "magnetic_order": "none"}, "notes_on_the_results": {"notes": ["VASP then ran HSE06 on two of the defect's structures and on the perfect cell, with the atoms held. Those are the states that were stable in r²SCAN or might become so, and the hybrid hasn't tested any other charge. The valence-band top is the perfect cell's highest level, moved by r²SCAN's step from its k-point to the true top, and the gap of 4.5 eV is HSE06's by our DFT code.", "Its levels in HSE06 aren't settled, since the study in r²SCAN, with self-interaction taken out, traps a hole on it, and the hybrid binds it less than that study does, and by under 0.6 eV if at all, on a structure from that study.", "Counting from the valence-band top, the study from r²SCAN's energies, in the same gap, has (+1/0) at 0.61 eV. That study's energy at a charge of +1 isn't plain r²SCAN's, whose self-interaction tends to spread a carrier. The trapped hole's energy is taken from its orbital, as calculated in the same structure without that carrier.", "These further numbers aren't settled. By HSE06's own states, at +1 and 0, (+1/0) lies 0.21 eV above the valence-band top."]}, "run_times": {"this_property": ["Our DFT code, r²SCAN single point (18 atoms, 32 k-points): 11 s on 4 vCPUs (AMD EPYC).", "Our DFT code, HSE06 single point (18 atoms, 32 k-points): 54 s on 16 vCPUs (AMD EPYC).", "Our DFT code, r²SCAN single point with band energies (18 atoms, 75 k-points, bands at 4 k-points): 16 s on 4 vCPUs (AMD EPYC).", "Our DFT code, r²SCAN DFPT Γ-point phonons, permittivity and Born charges with their ground state (18 atoms, 32 k-points, further k-points of its own for the field's response): 6.7 min on 4 vCPUs (AMD EPYC 7R43).", "pydefect, finite-size charge corrections, 19 runs: 2 to 6 s each on 4 vCPUs, summing to 52 s.", "Its runs, timed or not, include those on the perfect crystal, and the semilocal search for the defect's structures."]}}